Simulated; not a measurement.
{"material": "amorphous Ge₄₀Te₃₂Se₂₈", "family": "infrared chalcogenide glasses", "design": {"base": "Se", "second": "Te", "second_percent": 32, "third": "Ge", "third_percent": 40, "fourth": null, "fourth_percent": 0}, "nominal_atomic_percent": {"Ge": 40.0, "Se": 28.0, "Te": 32.0}, "method": "A learned potential (a NEP) cooled 6 melts of about 100 atoms (starting temperature 1200 K) at 0.7 K/ps, under 0.3 GPa, and another, PET-MAD, annealed them. r²SCAN+rVV10 then relaxed each glass's atoms and volume at 0 K. The melts were cooled under a load, which was chosen to bring six trial glasses near their measured densities. So fast a quench leaves more disorder than a real glass has, and the composition may really crystallise or unmix. The cells were relaxed in r²SCAN+rVV10 at one k-point, without spin, first by VASP and then more tightly by our DFT code, which moved a cell's atoms by up to 0.62 Å. The density, the neighbours, the spectrum and HSE06's levels are our DFT code's, of the cells as it left them. The moduli, the formation energy and any dielectric constant are VASP's, of the cells as VASP had left them. A cell counts as relaxed if no force is over 0.15 eV/Å. A learned potential proposes how the ions follow a strain or a field, and directions in which it slides are pinned. That can leave one cell's modulus a fifth too high. The moduli are Voigt's averages, an upper bound. Neighbours are counted within 0.4 Å of the sum of their covalent radii but not across four-membered rings, and their means are over the atoms. The mean bond length averages each kind of bond's median. The formation energy is from the elements' crystals and molecules, whose runs had their own cutoff and k-meshes, with no correction. The electrons' responses are plain r²SCAN's. The spectrum is our DFT code's, of independent electrons on a 2×2×2 mesh, with the empty bands raised by HSE06's shift. Tauc's line is fitted where α is 100,000 to 400,000 per cm. The index is at 1550 nm, from that spectrum alone. The index leaves out the defects' absorption, below the Tauc gap or under 0.25 eV in r²SCAN. A nearly gapless cell's index can be a fifth from the others'. The gap between a cell's HSE06 levels is left out where its gap at Γ in r²SCAN+rVV10 is under 0.25 eV, as such a cell may have a lower state with spin. In plain r²SCAN the mean gap of the cells whose HSE06 gaps are given is 0.62 eV at Γ, but 0.46 eV on the spectrum's mesh, so a gap at Γ can overstate a cell's band gap.", "check_against_measurements": {"summary": "Against measurements on chalcogenide films and glasses, this method's mean error, and its root-mean-square error in a change, were: density 3% low and 4% (32 cases, and 1 with no value); Young's modulus 14% low and 20% (32 cases); index 7% high and 11% (18 cases); dielectric constant κ 4% high and 24% (8 cases, and 2 with no value); Tauc gap 22% low and 29% (27 cases). Over amorphous materials of all sorts, they were 1% high and 2% for 50 bond lengths, and 1% high and 13% for 53 coordination numbers. Between like materials the Tauc gap did no better than predicting no change. There were too few cases to judge dielectric constant κ. No formation energy or thermal conductivity was compared. The check didn't have our DFT code's relaxation, spectra and levels, so the errors with those are untested.", "properties": {"density": {"bar": "met", "least_change_taken_as_resolved": "10%"}, "Young's modulus": {"bar": "missed, with an error in a change of 20%, against a bar of 13% and 44% for predicting no change", "least_change_taken_as_resolved": "22%"}, "refractive index": {"bar": "missed, with an error in a change of 11%, against a bar of 3.5% and 22% for predicting no change", "least_change_taken_as_resolved": "13%"}, "mean bond length": {"bar": "missed, with an error in a change of 2.7% among films, against a bar of 2% and 22% for predicting no change", "least_change_taken_as_resolved": "4%"}, "mean coordination number": {"bar": "missed, with an error in a change of 13% (15% among films), against a bar of 10% and 69% for predicting no change", "least_change_taken_as_resolved": "17%"}}, "failed": {"Tauc gap, between like materials": "an error in a change of 29%, against a bar of 9% and 24% for predicting no change"}}, "density_g_per_cm3": {"mean": 4.992, "standard_error": 0.011, "cells": 6}, "youngs_modulus_gpa": null, "refractive_index": null, "static_dielectric_constant": {"mean": 20.049, "standard_error": 1.166, "cells": 3}, "tauc_gap_ev": {"mean": 0.548, "standard_error": 0.06, "cells": 6}, "mean_coordination": {"mean": 2.803, "standard_error": 0.012, "cells": 6}, "mean_bond_length_angstrom": {"mean": 2.55, "standard_error": 0.003, "cells": 6}, "formation_energy_ev_per_atom": {"mean": -0.049, "standard_error": 0.001, "cells": 6}, "reuss_lower_bound_on_youngs_modulus_gpa": null, "neighbours": {"Ge": {"Ge": {"number": 0.4, "median_distance_angstrom": 2.524}, "Se": {"number": 1.471, "median_distance_angstrom": 2.405}, "Te": {"number": 1.771, "median_distance_angstrom": 2.666}}, "Se": {"Ge": {"number": 2.101, "median_distance_angstrom": 2.405}, "Te": {"number": 0.024, "median_distance_angstrom": 2.618}}, "Te": {"Ge": {"number": 2.214, "median_distance_angstrom": 2.666}, "Se": {"number": 0.021, "median_distance_angstrom": 2.618}, "Te": {"number": 0.115, "median_distance_angstrom": 2.838}}}, "spectrum": {"note": "Near and below the gap it includes the defect states that so fast a quench leaves. There one cell's transition can dominate, and so coarse a mesh can exaggerate it. Points that those lowest transitions dominate are left out.", "photon_energy_ev": [1.0, 1.5, 2.0, 2.5, 3.0, 3.5], "epsilon_2": [2.899, 7.071, 8.405, 9.137, 9.988, 10.648]}, "each_cells_hse06_gap_between_levels_at_gamma_ev": [0.86, null, 0.967, 1.069, 0.669, 0.954], "hse06_shift_of_the_spectrum_ev": 0.335, "each_cells_refractive_index": [3.988, null, 3.718, 3.482, 3.926, 3.667], "notes_on_the_results": {"why_null": "Values of refractive_index and each_cells_refractive_index that aren't known to be sound are left out. Values of youngs_modulus_gpa and reuss_lower_bound_on_youngs_modulus_gpa that aren't known to be sound are left out.", "remarks": ["Cell 2 gave no response to a field. As VASP had left it, its gap in r²SCAN is under 0.25 eV on the spectrum's finer mesh, which is too narrow for a finite field, and its response is left out.", "HSE06's highest filled and lowest empty levels at Γ may be a defect's.", "HSE06's shift is how much further apart it puts the six levels on each side of the gap, on average, than r²SCAN does.", "Tauc's line is fitted to the cells' mean r²SCAN spectrum of independent electrons, raised by HSE06's shift, where α is 100,000 to 400,000 cm⁻¹.", "The cells that have a spectrum have a mean density of 4.992 g/cm³."]}, "run_times": ["melt and quench on a learned NEP in LAMMPS, and an anneal on PET-MAD-S 1.6, 6 runs (100 atoms): 1,014 to 1,244 s each on 4 vCPUs (AMD EPYC).", "r²SCAN+rVV10 relaxation in our DFT code, 6 runs (100 atoms): 100 to 184 s each on 8 vCPUs (AMD EPYC, Intel Xeon).", "r²SCAN optical spectrum and HSE06 levels in our DFT code, 6 runs (100 atoms): 134 to 255 s each on 16 vCPUs (AMD EPYC)."]}